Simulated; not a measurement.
{"material": "amorphous MgO on monolayer MoTe₂", "family": "amorphous insulators on monolayer channels", "design": {"channel": "MoTe2", "host": "Mg", "guest": null, "share": 0.5, "nitrogen": 0}, "what": "one periodic stack of partly crystallised MgO and monolayer MoTe₂, with two interfaces", "formula": "Mg90Mo12H8O94Te24", "method": "A stack is periodic, with one perfect trigonal prismatic sheet of 12 formula units between the two faces of a film of the insulator. The film was melted and quenched alone by the learned potential PET-MAD, with every mass set to 25 u, and four hydrogens on each face, which extra anions balance (two H₂O in an oxide). Restraints kept it within 21 Å, the anions apart, and each hydrogen on an anion near its face. That potential, with D3's dispersion, laid the sheet on the film and set the stack's height. Then r²SCAN+rVV10 relaxed its atoms for up to about eight steps at Γ, and r²SCAN at one other k-point lined up the sheet and the film's middle by the potentials at their atoms. The insulator's edges are medians over 6 cells of the glass alone, which PET-MAD quenched and r²SCAN relaxed. They are from PBE0 with 1/ε∞ of exact exchange, in one snapshot of PET-MAD's zero-point and 300 K vibrations. The sheet is cut from the 2H crystal, as r²SCAN+rVV10 relaxes that. Its edges are the free sheet's in HSE06, each moved as spin–orbit coupling moves r²SCAN's. The code is our DFT code, but for the crystal, the spin–orbit shifts and the glass's ε∞, which are VASP's.", "check_against_measurements": {"summary": "This method failed its check, against 20 barriers for holes by photoemission on MoS₂ and WS₂ of one or more layers. A change of insulator was 1.31 eV off (root mean square), where 0.5 was allowed and predicting no change gives 1.28. The values were 1.0 eV off, and the worst, one each of TiO₂ and ZnO, 2.5 eV. Three changes of channel on silica were 0.95 eV off, against 0.57. Six conduction edges by internal photoemission were from 0.4 eV too low to 1.4 eV too high. These figures are from before hydrogen was tethered to the anions in the melt. The channel's gap, which the barrier for electrons subtracts, is unchecked, as are the density, the permittivity and the bonds.", "properties": {}}, "caveats": ["The barriers rest on the dipoles of the film's faces, which the potential and the assumed amount of hydrogen set, and the standard errors leave that out. The potential feels no long-range field, and nothing keeps a film unpolarised. So a stack's barriers are for the film's middle, between faces whose own can differ by 2 eV. An insulator that is grown on a sheet may meet it quite differently, and its screening of the sheet's gap isn't included.", "A stack has a gap if r²SCAN gives it over 0.3 eV at its one k-point. The others are averaged in, and the mean is unsound if they are the majority.", "By our own rule, a cell is partly crystallised if its cations' strongest Bragg peak is over half a perfect crystal's. Glassy ones have 0.15 to 0.4 of it, and some lie between.", "The hybrid's gaps of these glasses can miss those of real films by about 2 eV either way. Silica's is 9.9 eV against a measured 8.9 (Afanas'ev and Stesmans, 2000).", "The quick quench leaves defects in some films, such as molecules of water, or silicon with under four anions."], "this_stack": {"electron_barrier_ev": 2.415, "hole_barrier_ev": 1.872, "r2scan_gap_at_one_k_point_ev": 1.189}, "mean_of_all_stacks": {"electron_barrier_ev": 2.377, "hole_barrier_ev": 1.91, "percent_with_a_gap": 100.0}, "partly_crystallised": true, "strongest_bragg_peak_of_the_cations": 0.631, "closest_pair_across_without_hydrogen": {"atoms": "Te–O", "angstrom": 3.01}, "hydrogens_on_no_anion": 0, "quench_ps": 15.0, "structure_from_learned_potential": {"lattice_angstrom": [[12.271, 0.0, 0.0], [-6.135, 10.627, 0.0], [0.0, 0.0, 24.639]], "sites_fractional": [["Mo", 0.1474, 0.6598, 0.0707], ["Te", 0.8108, 0.3234, 1.0], ["Te", 0.8172, 0.3272, 0.1462], ["Mo", 0.3109, 0.9883, 0.0735], ["Te", 0.9773, 0.656, 0.9985], ["Te", 0.982, 0.6595, 0.1448], ["Mo", 0.1454, 0.157, 0.0707], ["Te", 0.8136, 0.8256, 0.9987], ["Te", 0.8166, 0.8272, 0.1436], ["Mo", 0.3112, 0.4898, 0.0687], ["Te", 0.9804, 0.1581, 0.9975], ["Te", 0.9819, 0.1606, 0.1445], ["Mo", 0.4787, 0.8266, 0.0722], ["Te", 0.1441, 0.491, 0.9967], ["Te", 0.1496, 0.4941, 0.142], ["Mo", 0.4813, 0.3271, 0.0734], ["Te", 0.1481, 0.9903, 0.9986], ["Te", 0.1447, 0.9914, 0.1448], ["Mo", 0.6466, 0.6585, 0.072], ["Te", 0.315, 0.3223, 0.9978], ["Te", 0.3108, 0.3246, 0.1424], ["Mo", 0.8154, 0.9937, 0.072], ["Te", 0.4812, 0.6614, 0.9994], ["Te", 0.474, 0.6546, 0.142], ["Mo", 0.6502, 0.1584, 0.0751], ["Te", 0.3135, 0.826, 0.9983], ["Te", 0.3122, 0.8233, 0.146], ["Mo", 0.813, 0.4916, 0.0731], ["Te", 0.4819, 0.1561, 0.0046], ["Te", 0.4795, 0.1577, 0.1465], ["Mo", 0.9811, 0.8247, 0.0712], ["Te", 0.6467, 0.491, 0.9997], ["Te", 0.6466, 0.4939, 0.1461], ["Mo", 0.9805, 0.3252, 0.071], ["Te", 0.6488, 0.9943, 0.0005], ["Te", 0.6475, 0.9888, 0.1464], ["O", 0.9054, 0.053, 0.2885], ["O", 0.1029, 0.8429, 0.7642], ["O", 0.913, 0.4041, 0.8544], ["O", 0.3153, 0.2829, 0.6582], ["Mg", 0.7686, 0.9816, 0.4742], ["O", 0.1077, 0.3388, 0.8475], ["O", 0.749, 0.8534, 0.6566], ["O", 0.1124, 0.2293, 0.5769], ["O", 0.7042, 0.4575, 0.4957], ["O", 0.8886, 0.5922, 0.6028], ["O", 0.3591, 0.8567, 0.5367], ["O", 0.1848, 0.7458, 0.4487], ["O", 0.0948, 0.1097, 0.4504], ["Mg", 0.9198, 0.3026, 0.4371], ["Mg", 0.8711, 0.4215, 0.5949], ["Mg", 0.2907, 0.1258, 0.8507], ["Mg", 0.7632, 0.6401, 0.479], ["Mg", 0.5015, 0.5827, 0.6052], ["Mg", 0.0992, 0.5237, 0.6899], ["Mg", 0.6189, 0.0961, 0.452], ["Mg", 0.1217, 0.0808, 0.3693], ["O", 0.118, 0.8282, 0.5932], ["Mg", 0.8848, 0.5595, 0.856], ["Mg", 0.3803, 0.8136, 0.4592], ["O", 0.3191, 0.1559, 0.3801], ["O", 0.1119, 0.011, 0.8473], ["O", 0.0993, 0.6825, 0.8531], ["Mg", 0.4887, 0.0472, 0.8604], ["O", 0.5453, 0.4203, 0.3339], ["Mg", 0.8764, 0.0608, 0.7629], ["O", 0.3665, 0.4512, 0.2725], ["Mg", 0.5361, 0.9044, 0.5584], ["O", 0.6015, 0.7118, 0.244], ["O", 0.8985, 0.2418, 0.7619], ["O", 0.1086, 0.3694, 0.6741], ["Mg", 0.9653, 0.945, 0.2682], ["Mg", 0.1486, 0.857, 0.6821], ["O", 0.3118, 0.4613, 0.764], ["Mg", 0.5521, 0.5617, 0.288], ["O", 0.1775, 0.5229, 0.3608], ["Mg", 0.9851, 0.4597, 0.3454], ["O", 0.6897, 0.9769, 0.749], ["Mg", 0.1617, 0.0067, 0.5903], ["Mg", 0.3856, 0.8131, 0.69], ["O", 0.484, 0.2087, 0.8741], ["Mg", 0.399, 0.0491, 0.5282], ["Mg", 0.0986, 0.5149, 0.8541], ["Mg", 0.1802, 0.817, 0.5203], ["Mg", 0.8882, 0.5823, 0.687], ["O", 0.3082, 0.3178, 0.5032], ["Mg", 0.3111, 0.7761, 0.8556], ["Mg", 0.3473, 0.9623, 0.7703], ["Mg", 0.3118, 0.4572, 0.8517], ["Mg", 0.2783, 0.1662, 0.4671], ["Mg", 0.3034, 0.3362, 0.5811], ["O", 0.7024, 0.5065, 0.8501], ["O", 0.5889, 0.1073, 0.5336], ["Mg", 0.9336, 0.9488, 0.8474], ["Mg", 0.9303, 0.7652, 0.5686], ["O", 0.0615, 0.3992, 0.2687], ["O", 0.0763, 0.6735, 0.6857], ["Mg", 0.3362, 0.5957, 0.4025], ["Mg", 0.1161, 0.8539, 0.8483], ["Mg", 0.6757, 0.7248, 0.7091], ["Mg", 0.5181, 0.7799, 0.2916], ["O", 0.5139, 0.4374, 0.5788], ["O", 0.9332, 0.2562, 0.3628], ["Mg", 0.5645, 0.8496, 0.7956], ["Mg", 0.9049, 0.7574, 0.7699], ["O", 0.075, 0.8951, 0.3963], ["O", 0.8114, 0.4352, 0.329], ["O", 0.7901, 0.9186, 0.4038], ["Mg", 0.7646, 0.1541, 0.551], ["Mg", 0.1562, 0.3591, 0.3919], ["Mg", 0.3165, 0.6476, 0.562], ["Mg", 0.7077, 0.484, 0.7704], ["Mg", 0.5992, 0.834, 0.3926], ["O", 0.3392, 0.6951, 0.2772], ["O", 0.6095, 0.7085, 0.787], ["O", 0.8058, 0.6278, 0.3995], ["O", 0.9731, 0.9441, 0.5794], ["O", 0.7655, 0.9941, 0.5558], ["O", 0.5105, 0.8937, 0.8698], ["O", 0.8775, 0.0687, 0.8447], ["Mg", 0.7936, 0.7767, 0.365], ["Mg", 0.6929, 0.1394, 0.7517], ["O", 0.7452, 0.6894, 0.5561], ["Mg", 0.622, 0.2853, 0.5232], ["Mg", 0.106, 0.3918, 0.5886], ["O", 0.7148, 0.1515, 0.6683], ["Mg", 0.5148, 0.3895, 0.855], ["O", 0.3318, 0.6333, 0.4803], ["O", 0.1284, 0.1955, 0.7504], ["Mg", 0.1297, 0.2523, 0.497], ["O", 0.3061, 0.9414, 0.852], ["Mg", 0.1021, 0.3393, 0.761], ["Mg", 0.4792, 0.2933, 0.6235], ["Mg", 0.0168, 0.2301, 0.2994], ["Mg", 0.4828, 0.0535, 0.6452], ["O", 0.6168, 0.9524, 0.3327], ["Mg", 0.9319, 0.9429, 0.6722], ["O", 0.7722, 0.6369, 0.7162], ["O", 0.6818, 0.3475, 0.5983], ["O", 0.2841, 0.6327, 0.6865], ["O", 0.4391, 0.0037, 0.427], ["O", 0.9, 0.4224, 0.6758], ["Mg", 0.5184, 0.2304, 0.7615], ["O", 0.3237, 0.3017, 0.85], ["Mg", 0.3162, 0.1169, 0.6831], ["Mg", 0.292, 0.6144, 0.7696], ["Mg", 0.5125, 0.6873, 0.493], ["O", 0.2795, 0.897, 0.3358], ["O", 0.7922, 0.1503, 0.4698], ["O", 0.8934, 0.7766, 0.3009], ["O", 0.1618, 0.2466, 0.3375], ["Mg", 0.4582, 0.9469, 0.3519], ["O", 0.7085, 0.3254, 0.7532], ["Mg", 0.7075, 0.518, 0.5756], ["O", 0.521, 0.9168, 0.6381], ["Mg", 0.3095, 0.0604, 0.3101], ["Mg", 0.776, 0.4436, 0.4218], ["Mg", 0.1148, 0.0259, 0.7627], ["Mg", 0.4916, 0.4104, 0.4992], ["Mg", 0.8921, 0.4033, 0.7706], ["O", 0.098, 0.5116, 0.7694], ["O", 0.2237, 0.9897, 0.495], ["Mg", 0.2353, 0.7116, 0.3372], ["Mg", 0.1251, 0.5485, 0.474], ["Mg", 0.072, 0.66, 0.6073], ["O", 0.5147, 0.3938, 0.7721], ["O", 0.8775, 0.7658, 0.8488], ["O", 0.5786, 0.8729, 0.4701], ["O", 0.3299, 0.9435, 0.6907], ["O", 0.5102, 0.2101, 0.6823], ["O", 0.5298, 0.0832, 0.7859], ["Mg", 0.9417, 0.0859, 0.5862], ["O", 0.9233, 0.9256, 0.7543], ["O", 0.9138, 0.2894, 0.5834], ["O", 0.308, 0.4951, 0.595], ["Mg", 0.7209, 0.8229, 0.5814], ["O", 0.1214, 0.5631, 0.5622], ["O", 0.3574, 0.4534, 0.392], ["Mg", 0.9143, 0.2404, 0.8469], ["Mg", 0.2447, 0.5164, 0.285], ["Mg", 0.8048, 0.0563, 0.3479], ["O", 0.3789, 0.8013, 0.7738], ["O", 0.952, 0.4844, 0.4334], ["Mg", 0.3131, 0.4893, 0.6769], ["Mg", 0.4953, 0.5389, 0.7568], ["Mg", 0.6967, 0.2979, 0.6738], ["O", 0.1265, 0.0101, 0.6727], ["O", 0.0463, 0.6626, 0.3392], ["Mg", 0.3123, 0.2902, 0.7677], ["Mg", 0.1256, 0.2061, 0.6702], ["Mg", 0.0418, 0.9333, 0.4696], ["Mg", 0.3464, 0.3293, 0.3404], ["Mg", 0.8673, 0.6099, 0.3237], ["O", 0.5069, 0.5889, 0.6825], ["Mg", 0.0053, 0.6874, 0.423], ["O", 0.3592, 0.1052, 0.5983], ["Mg", 0.2449, 0.9222, 0.4156], ["O", 0.5965, 0.6891, 0.3514], ["Mg", 0.6894, 0.6612, 0.8489], ["Mg", 0.0842, 0.837, 0.3229], ["O", 0.5768, 0.584, 0.4668], ["Mg", 0.0835, 0.6724, 0.7701], ["O", 0.409, 0.7723, 0.3824], ["Mg", 0.6368, 0.32, 0.3314], ["Mg", 0.5431, 0.534, 0.3933], ["O", 0.3186, 0.1247, 0.7664], ["O", 0.9315, 0.1034, 0.6658], ["O", 0.4998, 0.1413, 0.3052], ["O", 0.4595, 0.2249, 0.4877], ["Mg", 0.9062, 0.2528, 0.6705], ["Mg", 0.693, 0.9787, 0.6692], ["O", 0.6501, 0.2599, 0.4085], ["O", 0.0923, 0.3704, 0.4646], ["Mg", 0.4722, 0.1786, 0.414], ["O", 0.2847, 0.6032, 0.8534], ["O", 0.5041, 0.5462, 0.8768], ["O", 0.9623, 0.7535, 0.4915], ["O", 0.9012, 0.5736, 0.7741], ["O", 0.5261, 0.7334, 0.5677], ["O", 0.1368, 0.0064, 0.2924], ["H", 0.531, 0.1226, 0.2727], ["H", 0.0254, 0.4016, 0.2344], ["H", 0.3498, 0.4101, 0.2375], ["H", 0.6826, 0.7624, 0.2287], ["H", 0.4966, 0.5616, 0.9146], ["H", 0.1221, 0.2696, 0.8557], ["H", 0.5472, 0.8827, 0.9025], ["H", 0.4918, 0.2207, 0.913]]}, "structure_after_r2scan": {"lattice_angstrom": [[12.271, 0.0, 0.0], [-6.135, 10.627, 0.0], [0.0, 0.0, 24.639]], "sites_fractional": [["Mo", 0.0818, 0.6594, 0.0659], ["Te", 0.7453, 0.3189, 0.9935], ["Te", 0.7501, 0.3221, 0.1419], ["Mo", 0.2486, 0.9858, 0.0687], ["Te", 0.9131, 0.6507, 0.9918], ["Te", 0.9151, 0.6556, 0.1397], ["Mo", 0.0796, 0.1577, 0.0666], ["Te", 0.7464, 0.8208, 0.9917], ["Te", 0.7516, 0.8232, 0.1383], ["Mo", 0.2514, 0.489, 0.0671], ["Te", 0.9156, 0.1569, 0.9918], ["Te", 0.9141, 0.1555, 0.1405], ["Mo", 0.411, 0.8176, 0.0686], ["Te", 0.0826, 0.4889, 0.9946], ["Te", 0.0813, 0.4913, 0.1372], ["Mo", 0.41, 0.3175, 0.0688], ["Te", 0.0821, 0.9883, 0.9947], ["Te", 0.0755, 0.9852, 0.1381], ["Mo", 0.5817, 0.6576, 0.067], ["Te", 0.2488, 0.322, 0.9935], ["Te", 0.2446, 0.3205, 0.1406], ["Mo", 0.7535, 0.9902, 0.066], ["Te", 0.4152, 0.6562, 0.9943], ["Te", 0.4154, 0.6534, 0.1417], ["Mo", 0.5809, 0.1582, 0.0695], ["Te", 0.25, 0.8231, 0.9938], ["Te", 0.2464, 0.8191, 0.1422], ["Mo", 0.7511, 0.4861, 0.0674], ["Te", 0.4119, 0.1531, 0.9967], ["Te", 0.4121, 0.1532, 0.1428], ["Mo", 0.9111, 0.8167, 0.0645], ["Te", 0.5802, 0.4844, 0.9966], ["Te", 0.5824, 0.4888, 0.1394], ["Mo", 0.9114, 0.3186, 0.0665], ["Te", 0.5803, 0.9901, 0.9976], ["Te", 0.5833, 0.9871, 0.1399], ["O", 0.9142, 0.0431, 0.2905], ["O", 0.1264, 0.8535, 0.7648], ["O", 0.9287, 0.4133, 0.8591], ["O", 0.3152, 0.2944, 0.6735], ["Mg", 0.7801, 0.975, 0.4806], ["O", 0.123, 0.3438, 0.8517], ["O", 0.7688, 0.8496, 0.658], ["O", 0.1244, 0.2182, 0.5815], ["O", 0.7134, 0.4672, 0.4933], ["O", 0.9014, 0.5968, 0.603], ["O", 0.3594, 0.8529, 0.5419], ["O", 0.1934, 0.7472, 0.4503], ["O", 0.115, 0.1221, 0.4468], ["Mg", 0.9206, 0.293, 0.4396], ["Mg", 0.8995, 0.4293, 0.5922], ["Mg", 0.313, 0.1308, 0.851], ["Mg", 0.7734, 0.6493, 0.4778], ["Mg", 0.5029, 0.5716, 0.6068], ["Mg", 0.1094, 0.5245, 0.6886], ["Mg", 0.6156, 0.0591, 0.4613], ["Mg", 0.1386, 0.0798, 0.3692], ["O", 0.1227, 0.8398, 0.5937], ["Mg", 0.8991, 0.5704, 0.8584], ["Mg", 0.38, 0.8063, 0.4633], ["O", 0.3365, 0.1533, 0.38], ["O", 0.1331, 0.015, 0.8513], ["O", 0.1208, 0.6915, 0.8542], ["Mg", 0.5102, 0.0494, 0.8479], ["O", 0.559, 0.4205, 0.3345], ["Mg", 0.9041, 0.0751, 0.7713], ["O", 0.3798, 0.4393, 0.2701], ["Mg", 0.5335, 0.9034, 0.5686], ["O", 0.6011, 0.7015, 0.2391], ["O", 0.9127, 0.2493, 0.7681], ["O", 0.1119, 0.364, 0.6773], ["Mg", 0.9859, 0.9467, 0.2676], ["Mg", 0.1589, 0.8669, 0.6784], ["O", 0.3197, 0.4595, 0.7662], ["Mg", 0.561, 0.5544, 0.2855], ["O", 0.1789, 0.5129, 0.3603], ["Mg", 0.9958, 0.4685, 0.3556], ["O", 0.7196, 0.9891, 0.753], ["Mg", 0.1595, 0.0215, 0.5859], ["Mg", 0.3835, 0.8051, 0.6877], ["O", 0.5157, 0.2129, 0.8662], ["Mg", 0.4046, 0.0592, 0.5349], ["Mg", 0.1151, 0.5237, 0.8555], ["Mg", 0.1848, 0.8247, 0.5199], ["Mg", 0.9034, 0.587, 0.6868], ["O", 0.3225, 0.3222, 0.5053], ["Mg", 0.3302, 0.7807, 0.8523], ["Mg", 0.3422, 0.9608, 0.7665], ["Mg", 0.3202, 0.4529, 0.8519], ["Mg", 0.295, 0.1734, 0.4666], ["Mg", 0.3175, 0.3153, 0.5862], ["O", 0.7142, 0.512, 0.8521], ["O", 0.589, 0.1, 0.5372], ["Mg", 0.9536, 0.9533, 0.8513], ["Mg", 0.9383, 0.7739, 0.5665], ["O", 0.0994, 0.3734, 0.2533], ["O", 0.0927, 0.6815, 0.6858], ["Mg", 0.3312, 0.5818, 0.408], ["Mg", 0.1384, 0.8601, 0.8501], ["Mg", 0.6854, 0.7164, 0.7079], ["Mg", 0.5252, 0.7672, 0.2946], ["O", 0.5309, 0.4376, 0.5803], ["O", 0.9472, 0.2519, 0.3641], ["Mg", 0.5811, 0.8512, 0.7896], ["Mg", 0.9219, 0.7599, 0.7735], ["O", 0.0856, 0.897, 0.3966], ["O", 0.8248, 0.4371, 0.3321], ["O", 0.7997, 0.9134, 0.4081], ["Mg", 0.7649, 0.1513, 0.5577], ["Mg", 0.1489, 0.3394, 0.392], ["Mg", 0.3189, 0.6343, 0.5679], ["Mg", 0.7226, 0.4888, 0.7719], ["Mg", 0.6088, 0.8247, 0.3953], ["O", 0.3467, 0.6826, 0.2786], ["O", 0.6245, 0.7117, 0.7859], ["O", 0.8224, 0.6347, 0.399], ["O", 0.9882, 0.9586, 0.5527], ["O", 0.7622, 0.9884, 0.5632], ["O", 0.5342, 0.9011, 0.8623], ["O", 0.9009, 0.0784, 0.8534], ["Mg", 0.8108, 0.7807, 0.3641], ["Mg", 0.7201, 0.151, 0.7549], ["O", 0.754, 0.6933, 0.5554], ["Mg", 0.6478, 0.288, 0.509], ["Mg", 0.1181, 0.3807, 0.5927], ["O", 0.7263, 0.1542, 0.6724], ["Mg", 0.5289, 0.3953, 0.8547], ["O", 0.3309, 0.6268, 0.4854], ["O", 0.1229, 0.1896, 0.7562], ["Mg", 0.1442, 0.2535, 0.5], ["O", 0.3282, 0.9493, 0.8498], ["Mg", 0.1122, 0.3438, 0.7634], ["Mg", 0.5177, 0.2882, 0.611], ["Mg", 0.0276, 0.2211, 0.2984], ["Mg", 0.5289, 0.0571, 0.6767], ["O", 0.6254, 0.9433, 0.3349], ["Mg", 0.9387, 0.9454, 0.6846], ["O", 0.7908, 0.642, 0.7185], ["O", 0.7048, 0.3452, 0.591], ["O", 0.2931, 0.6248, 0.6837], ["O", 0.4486, 0.9963, 0.4284], ["O", 0.9135, 0.4262, 0.6754], ["Mg", 0.532, 0.2385, 0.758], ["O", 0.3419, 0.3033, 0.851], ["Mg", 0.331, 0.1321, 0.6773], ["Mg", 0.303, 0.6129, 0.7685], ["Mg", 0.5151, 0.6876, 0.496], ["O", 0.2927, 0.8926, 0.3369], ["O", 0.7965, 0.142, 0.4751], ["O", 0.9089, 0.7771, 0.2987], ["O", 0.1741, 0.2414, 0.3359], ["Mg", 0.4666, 0.9343, 0.356], ["O", 0.7241, 0.3308, 0.7536], ["Mg", 0.7245, 0.5205, 0.5728], ["O", 0.5401, 0.9136, 0.6486], ["Mg", 0.3294, 0.0586, 0.3103], ["Mg", 0.7898, 0.4546, 0.4221], ["Mg", 0.1312, 0.0307, 0.7667], ["Mg", 0.506, 0.4156, 0.5], ["Mg", 0.9079, 0.4116, 0.7742], ["O", 0.1109, 0.516, 0.7701], ["O", 0.2376, 0.9956, 0.4935], ["Mg", 0.245, 0.7046, 0.3374], ["Mg", 0.1261, 0.5418, 0.4799], ["Mg", 0.0849, 0.6708, 0.6071], ["O", 0.5303, 0.399, 0.7727], ["O", 0.894, 0.7672, 0.8534], ["O", 0.5864, 0.8733, 0.4719], ["O", 0.3405, 0.9494, 0.6865], ["O", 0.527, 0.2178, 0.678], ["O", 0.5372, 0.0782, 0.7702], ["Mg", 0.9466, 0.0817, 0.5861], ["O", 0.9402, 0.93, 0.7633], ["O", 0.9253, 0.2814, 0.5862], ["O", 0.313, 0.4793, 0.5965], ["Mg", 0.7142, 0.8142, 0.5848], ["O", 0.118, 0.5508, 0.5685], ["O", 0.3672, 0.4534, 0.3885], ["Mg", 0.9315, 0.25, 0.8531], ["Mg", 0.2586, 0.5022, 0.2888], ["Mg", 0.8146, 0.0486, 0.3507], ["O", 0.3839, 0.7992, 0.7713], ["O", 0.9597, 0.4807, 0.4368], ["Mg", 0.3193, 0.4732, 0.6785], ["Mg", 0.5043, 0.5396, 0.7586], ["Mg", 0.7186, 0.3083, 0.6721], ["O", 0.1264, 0.0149, 0.6711], ["O", 0.0579, 0.6624, 0.341], ["Mg", 0.3197, 0.2902, 0.7632], ["Mg", 0.1269, 0.2007, 0.6741], ["Mg", 0.0492, 0.9435, 0.473], ["Mg", 0.3581, 0.3244, 0.3405], ["Mg", 0.8805, 0.6117, 0.3239], ["O", 0.5168, 0.5866, 0.6837], ["Mg", 0.0185, 0.6993, 0.4236], ["O", 0.3463, 0.1426, 0.5933], ["Mg", 0.2567, 0.9263, 0.4171], ["O", 0.6149, 0.6904, 0.3469], ["Mg", 0.7034, 0.6674, 0.8496], ["Mg", 0.1012, 0.838, 0.3235], ["O", 0.5849, 0.593, 0.465], ["Mg", 0.1022, 0.6797, 0.77], ["O", 0.4156, 0.7597, 0.386], ["Mg", 0.6498, 0.3211, 0.3346], ["Mg", 0.5522, 0.5369, 0.3918], ["O", 0.3299, 0.1283, 0.7644], ["O", 0.9333, 0.0986, 0.667], ["O", 0.5199, 0.1427, 0.3087], ["O", 0.4737, 0.2272, 0.4884], ["Mg", 0.9181, 0.2551, 0.6711], ["Mg", 0.7217, 0.9839, 0.6723], ["O", 0.6673, 0.2682, 0.4161], ["O", 0.0971, 0.3654, 0.4664], ["Mg", 0.4879, 0.1719, 0.4161], ["O", 0.3016, 0.6063, 0.8543], ["O", 0.5157, 0.5566, 0.8763], ["O", 0.9762, 0.7556, 0.4916], ["O", 0.9192, 0.582, 0.7769], ["O", 0.5242, 0.7269, 0.5716], ["O", 0.1573, 0.0058, 0.2906], ["H", 0.5617, 0.1146, 0.2839], ["H", 0.0455, 0.4013, 0.238], ["H", 0.3534, 0.3946, 0.2361], ["H", 0.6909, 0.7567, 0.2424], ["H", 0.494, 0.6129, 0.8946], ["H", 0.1288, 0.2683, 0.8579], ["H", 0.5842, 0.9041, 0.893], ["H", 0.5495, 0.2353, 0.9026]]}, "definitions": "The barrier for holes is the channel's valence edge less the insulator's, and that for electrons is the insulator's conduction edge less the channel's. By our own rule, the glass's valence edge passes over one filled level for every 20 anions, which in oxides usually puts it 0.2 to 0.7 eV under the highest, and with nitrogen can put it further. Its conduction edge passes over up to as many empty levels that are spread over fewer than ten atoms.", "run_times": ["r²SCAN and HSE06 on the channel in our DFT code, 2 runs (3 to 12 atoms): 17 to 235 s each on 16 vCPUs (AMD EPYC, Intel Xeon).", "melt, quench and vibrations of the glass with PET-MAD, 6 runs (132 atoms): 2,167 to 2,276 s each on 4 vCPUs (AMD EPYC).", "r²SCAN relaxation of the glass in our DFT code, 6 runs (132 atoms): 111 to 925 s each on 16 vCPUs (AMD EPYC, Intel Xeon).", "levels of the glass in our DFT code, once with HSE06 and twice with dielectric-dependent PBE0, 6 runs (132 atoms): 323 to 548 s each on 16 vCPUs (AMD EPYC).", "melt and quench of the film with PET-MAD, 16 runs (192 atoms): 2,750 to 3,723 s each on 4 vCPUs (AMD EPYC).", "relaxation of the sheet on the film with PET-MAD and D3, 16 runs (228 atoms): 575 to 1,003 s each on 4 vCPUs (AMD EPYC).", "r²SCAN+rVV10 relaxation of the stack in our DFT code, 16 runs (228 atoms): 122 to 346 s each on 16 vCPUs (AMD EPYC, Intel Xeon)."]}